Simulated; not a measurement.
{"material": "Al0.67Sc0.33N with As on 2.08% of the anion sites, stress-free", "series": ["Wurtzites with 1 As on anion sites, in a cell of 48 formula units, stress-free: the host changes", "Al0.67Sc0.33N with n As on anion sites, in a cell of 48 formula units, stress-free: the number n changes"], "method": "Plane-wave PAW DFT in our DFT code, with static nuclei, in a neutral periodic cell of 48 formula units, Al32Sc16N47As. Structures were searched with the learned potential PET-MAD, which also proposed the steps, and relaxed on r²SCAN+rVV10's forces at the k-point (¼, ¼, ¼). Values in r²SCAN, PBEsol and LDA are each relaxed again in that functional, on its own lattice, and HSE06's are single points on the r²SCAN+rVV10 structures. Energies, gaps and charges are taken on four k-points that include Γ, after a search for lower electronic states, which also tries spin in the main method, and in the others if the gap is narrow. A gap is between the last filled and the first empty level there, a defect's included. The smooth cutoff is centred at 570 eV, or 510 eV in HSE06. The cell's size and c/a are free, and it keeps its hexagonal shape. The cations are in one fixed quasi-random arrangement. Coordinations are Hoppe's effective ones, with their weighted bond lengths. The dopants' and vacancies' sites aren't searched again in the reversed state, so it can differ in energy. Uniform reversal is a climbing elastic band on which the columns of atoms along c are held in step. The atoms are otherwise free. A barrier is its top over the starting state. That top wasn't tested for a second unstable direction, so a lower way may lie beside it. The polarisation is half the charge that a reversal moves along c, by Berry phases. Those phases, and the images' and the reversed state's energies, are at (¼, ¼, ¼). The steepest slope is the field along c at which the band's own path would run downhill throughout. Nothing is relaxed in a field, so it only estimates the intrinsic coercive field. Real films switch by nuclei and moving walls, at lower fields. The free path holds no atoms, and its barrier depends on the cell's size. It was searched with PET-MAD, on which its way between the saddles rests. The other methods have only the saddle that is highest in the main one.", "known_errors": ["The checks against measurements give mean differences, for r²SCAN+rVV10 unless another method is named. Our marks were set beforehand. A value's is in brackets, and changes between compositions or stresses have to be within 50% of their size, with 80% going the right way.", "The polarisation, against the remanent one of AlScN, AlBN, AlYN, AlGdN, GaScN and ZnMgO films: 7% off on 15 values (mark 10%); the changes are 37% off; 6 of 6 go the right way. This met our marks.", "The steepest slope of a uniform reversal's energy against its polarisation, in stress-free cells, against alloy films' coercive fields: 4.0 times as large on 9 values (mark 50%). This missed our marks. In clamped AlScN it's 6 times. Films switch by nuclei and moving walls.", "That slope's relative changes, against those of coercive fields: the changes are 39% off; 12 of 14 go the right way. This met our marks.", "Barriers have no measured values. Other dopants weren't checked, nor the effects of vacancies.", "VASP's r²SCAN+rVV10 differs by 1% on 6 barriers (of 228 meV per formula unit on average).", "In undoped crystals, on 24 barriers (of 409 meV per formula unit on average), the differences from the RPA are 3% for r²SCAN+rVV10, 4% for r²SCAN, 8% for PBEsol, 4% for LDA and 2% for HSE06.", "The free path is searched twice, the second time harder, and the lower sound one is kept. ", "Our DFT code warns that the Berry phases' mesh is coarse, but 2×2×4 k-points changed 7 polarisations by 0.2% at most.", "Another quasi-random arrangement of the dopants changed 12 uniform barriers by 4% on average, and 19 meV per formula unit at most."], "starting_state": {"r²SCAN+rVV10": {"a_A": 3.282, "c_A": 5.009, "c_over_a": 1.526, "mean_u": 0.3964, "least_and_most_buckling_of_a_column_A": [0.11, 0.63], "volume_per_cation_site_A3": 23.36, "by_element": {"Al": {"coordination": 3.9, "bond_A": 1.908, "bader_charge_e": 2.49}, "Sc": {"coordination": 4.0, "bond_A": 2.086, "bader_charge_e": 1.88}, "N": {"coordination": 3.8, "bond_A": 1.948, "bader_charge_e": -2.29}, "As": {"coordination": 4.1, "bond_A": 2.383, "bader_charge_e": -2.14}}}, "gap_eV": {"r²SCAN+rVV10": 2.93, "HSE06": 3.68}}, "uniform_reversal": {"by the layered hexagonal structure": {"motion": "Each buckled layer flattens, and buckles the other way.", "barrier_meV_per_formula_unit": {"r²SCAN+rVV10": 127.0, "r²SCAN": 136.5, "PBEsol": 91.8, "LDA": 85.1, "HSE06": 126.5}, "polarisation_uC_per_cm2": {"r²SCAN+rVV10": 107.0, "r²SCAN": 107.6, "PBEsol": 105.2, "LDA": 105.6}, "steepest_slope_as_a_field_there_and_back_MV_per_cm": {"r²SCAN+rVV10": [15.1, 14.5], "r²SCAN": [16.0, 15.4], "PBEsol": [11.5, 10.9], "LDA": [11.1, 10.4]}, "reversed_state's_energy_meV_per_formula_unit": {"r²SCAN+rVV10": 14.3, "r²SCAN": 14.3, "PBEsol": 13.0, "LDA": 13.1}, "r²SCAN+rVV10": {"anions'_mean_travel_against_the_cations_A": 1.036, "effective_charge_of_an_anion_over_that_travel_e": -3.01, "images": {"charge_switched_uC_per_cm2": [0.0, 7.2, 16.6, 30.4, 50.1, 77.8, 116.5, 143.7, 166.9, 184.0, 196.9, 206.7, 213.9], "energy_meV_per_formula_unit": [0.0, 6.5, 24.6, 55.0, 90.8, 118.0, 126.2, 119.5, 96.1, 66.1, 39.0, 20.7, 14.3], "largest_force_left_eV_per_A": 0.05}}, "top": {"r²SCAN+rVV10": {"a_A": 3.437, "c_A": 4.357, "c_over_a": 1.268, "mean_u": 0.5084, "least_and_most_buckling_of_a_column_A": [-0.05, 0.0], "volume_per_cation_site_A3": 22.28, "by_element": {"Al": {"coordination": 4.3, "bond_A": 1.967, "bader_charge_e": 2.5}, "Sc": {"coordination": 4.7, "bond_A": 2.117, "bader_charge_e": 1.88}, "N": {"coordination": 4.4, "bond_A": 2.008, "bader_charge_e": -2.3}, "As": {"coordination": 5.0, "bond_A": 2.319, "bader_charge_e": -2.11}}}, "gap_eV": {"r²SCAN+rVV10": 1.48, "HSE06": 2.27}}}}, "lowest_free_path_found": {"search": "PET-MAD relaxed 10 paths, towards 1 reversed state. The one that was kept, by its r²SCAN+rVV10 top, began as the route by the layered hexagonal structure, taken by single columns. It has 22 high summits in PET-MAD, of which r²SCAN+rVV10 refined 1.", "barrier_meV_per_formula_unit": {"r²SCAN+rVV10": 58.8, "r²SCAN": 57.0, "PBEsol": 56.4, "LDA": 57.0, "HSE06": 56.3}, "r²SCAN+rVV10": {"barrier_eV_per_cell": 2.82, "barrier_over_the_lowest_uniform_one": 0.46, "columns_at_the_top": {"under a fifth of the way": 13, "on their way": 2, "over four fifths of the way": 9}}, "top": {"r²SCAN+rVV10": {"a_A": 3.305, "c_A": 4.98, "c_over_a": 1.507, "mean_u": 0.4747, "least_and_most_buckling_of_a_column_A": [-0.62, 0.62], "volume_per_cation_site_A3": 23.55, "by_element": {"Al": {"coordination": 3.8, "bond_A": 1.901, "bader_charge_e": 2.49}, "Sc": {"coordination": 4.0, "bond_A": 2.096, "bader_charge_e": 1.89}, "N": {"coordination": 3.7, "bond_A": 1.943, "bader_charge_e": -2.29}, "As": {"coordination": 4.2, "bond_A": 2.372, "bader_charge_e": -2.14}}}, "gap_eV": {"r²SCAN+rVV10": 2.72, "HSE06": 3.48}}}, "changes": {"from": "AlN with Sc on 33.3% of the cation sites, stress-free", "the barrier to uniform reversal by the layered hexagonal structure, in meV per formula unit": {"r²SCAN+rVV10": 45.2, "r²SCAN": 45.3, "PBEsol": 39.1, "LDA": 39.1, "HSE06": 46.2, "methods_agree_on_the_sign": "yes"}, "the barrier on the lowest free path found, in meV per formula unit": {"r²SCAN+rVV10": -1.2, "r²SCAN": -1.1, "PBEsol": -0.5, "LDA": 0.2, "HSE06": -0.6, "methods_agree_on_the_sign": "too close to tell"}, "the polarisation that reverses by the layered hexagonal structure, in μC/cm²": {"r²SCAN+rVV10": -3.5, "r²SCAN": -3.7, "PBEsol": -3.2, "LDA": -3.0, "methods_agree_on_the_sign": "yes"}}, "r²SCAN+rVV10_structure_at_the_top_by_the_layered_hexagonal_structure": {"cell_A": [[10.31, 0.0, 0.0], [0.0, 11.905, 0.0], [0.0, 0.0, 8.713]], "fractional_positions": {"Al": "0.9966 0.0124 0.9621; 0.1582 0.2520 0.9676; 0.9975 0.1628 0.2260; 0.9950 0.0070 0.4802; 0.1556 0.2520 0.4752; 0.9927 0.1709 0.7170; 0.1563 0.4167 0.7175; 0.9928 0.6700 0.2268; 0.1361 0.9123 0.2178; 0.9900 0.4998 0.4741; 0.9921 0.6662 0.7144; 0.1508 0.9187 0.7227; 0.3282 0.1899 0.2262; 0.5034 0.4153 0.2246; 0.5056 0.2498 0.4707; 0.3352 0.4961 0.9703; 0.5090 0.7405 0.9611; 0.5316 0.9042 0.2216; 0.5125 0.7482 0.4821; 0.5178 0.9084 0.7223; 0.8337 0.2472 0.9698; 0.6706 0.1619 0.2319; 0.6727 0.9982 0.4763; 0.8325 0.2460 0.4739; 0.6725 0.1646 0.7137; 0.8327 0.4123 0.7170; 0.6671 0.4982 0.9678; 0.8394 0.9217 0.2304; 0.6720 0.4973 0.4769; 0.8330 0.7541 0.4749; 0.6772 0.6647 0.7170; 0.8372 0.9211 0.7133", "Sc": "0.1610 0.4169 0.2234; 0.9939 0.4982 0.9656; 0.1608 0.7527 0.9691; 0.1579 0.7535 0.4740; 0.3329 0.9960 0.9539; 0.5051 0.2512 0.9799; 0.3376 0.9968 0.4948; 0.3281 0.1777 0.7208; 0.5083 0.4163 0.7226; 0.3400 0.6708 0.2217; 0.3341 0.4937 0.4736; 0.3360 0.6671 0.7226; 0.6741 0.0013 0.9694; 0.8285 0.4079 0.2261; 0.8318 0.7576 0.9681; 0.6751 0.6617 0.2275", "N": "0.9940 0.0044 0.2302; 0.1565 0.2436 0.2298; 0.9959 0.1677 0.4779; 0.1492 0.4142 0.4794; 0.9935 0.0091 0.7223; 0.1461 0.2573 0.7232; 0.9970 0.1721 0.9749; 0.1721 0.4134 0.9708; 0.9912 0.5121 0.2315; 0.1501 0.7546 0.2252; 0.9846 0.6609 0.4799; 0.1492 0.9250 0.4896; 0.9939 0.5007 0.7180; 0.1528 0.7529 0.7240; 0.9941 0.6661 0.9723; 0.1473 0.9257 0.9615; 0.5031 0.2515 0.2341; 0.3302 0.1869 0.4760; 0.5143 0.4115 0.4747; 0.3352 0.9917 0.7242; 0.5155 0.2431 0.7222; 0.3206 0.1788 0.9761; 0.5025 0.4261 0.9792; 0.3425 0.4929 0.2243; 0.5123 0.7535 0.2304; 0.3447 0.6726 0.4760; 0.5216 0.9073 0.4916; 0.3220 0.4910 0.7277; 0.5181 0.7461 0.7227; 0.3441 0.6615 0.9740; 0.5117 0.8981 0.9622; 0.6757 0.9978 0.2355; 0.8342 0.2346 0.2333; 0.6673 0.1630 0.4717; 0.8318 0.4108 0.4823; 0.6751 0.0030 0.7184; 0.8306 0.2482 0.7199; 0.6790 0.1704 0.9836; 0.8205 0.4065 0.9690; 0.6588 0.4914 0.2313; 0.8432 0.7622 0.2350; 0.6740 0.6628 0.4822; 0.8368 0.9195 0.4793; 0.6821 0.5047 0.7226; 0.8339 0.7562 0.7167; 0.6648 0.6568 0.9700; 0.8480 0.9274 0.9751", "As": "0.3377 0.9954 0.2251"}}, "run_times": ["one route's r²SCAN+rVV10 relaxations and elastic bands in our DFT code, with starts and steps from PET-MAD (96 atoms): 905 s on 8 vCPUs (AMD EPYC 9755).", "a search for paths with PET-MAD, and its r²SCAN+rVV10 saddles in our DFT code, 2 runs (96 atoms): 1,708 to 7,494 s each on 16 vCPUs (Intel Xeon 6975P-C, Intel Xeon Platinum 8124M).", "r²SCAN+rVV10 single points in our DFT code, with a search for lower electronic states and Bader charges (96 atoms): 800 s on 8 vCPUs (AMD EPYC 9755).", "the phases, bands and saddle relaxed again in r²SCAN, in our DFT code, with steps from PET-MAD (96 atoms): 511 s on 8 vCPUs (AMD EPYC 9755).", "r²SCAN single points in our DFT code, with a search for lower electronic states (96 atoms): 309 s on 8 vCPUs (AMD EPYC 9755).", "the phases, bands and saddle relaxed again in PBEsol, in our DFT code, with steps from PET-MAD (96 atoms): 539 s on 8 vCPUs (AMD EPYC 9755).", "PBEsol single points in our DFT code, with a search for lower electronic states (96 atoms): 85 s on 8 vCPUs (AMD EPYC 9755).", "the phases, bands and saddle relaxed again in LDA, in our DFT code, with steps from PET-MAD (96 atoms): 429 s on 8 vCPUs (AMD EPYC 9755).", "LDA single points in our DFT code, with a search for lower electronic states (96 atoms): 101 s on 8 vCPUs (AMD EPYC 9755).", "HSE06 single points in our DFT code, with a search for lower electronic states (96 atoms): 36 s on one H100.", "r²SCAN+rVV10 single points in our DFT code, with a search for lower electronic states and Berry phases (96 atoms): 459 s on 8 vCPUs (AMD EPYC 9755).", "r²SCAN single points in our DFT code, with a search for lower electronic states and Berry phases (96 atoms): 526 s on 8 vCPUs (AMD EPYC 9755).", "PBEsol single points in our DFT code, with a search for lower electronic states and Berry phases (96 atoms): 121 s on 8 vCPUs (AMD EPYC 9755).", "LDA single points in our DFT code, with a search for lower electronic states and Berry phases (96 atoms): 126 s on 8 vCPUs (AMD EPYC 9755)."]}